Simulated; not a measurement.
{"formula": "YGaO3", "space_group": "Pnma", "property": "Seebeck coefficient against doping and temperature", "of": {"carriers": "electrons"}, "method": {"name": "Boltzmann equation at a constant relaxation time, on r²SCAN's bands with spin–orbit coupling", "program": "The DFT code and BoltzTraP2 26.3.1", "known_error": "In our only tests with gaps over 1 eV in r²SCAN, on three oxides and TiCoSb, whose gaps reach 2.2 eV, it fell short of all 14 measured coefficients, typically by a third."}, "notes": ["BoltzTraP2 interpolated the bands from 112 k-points that symmetry leaves distinct, and misses further points near the edges by about 3 meV.", "Each mass is that of one parabolic band with as many electrons and the same conductivity or Seebeck coefficient.", "The values without an axis are for grains of all orientations side by side.", "While one sign of carrier conducts, the coefficient depends on how the relaxation time changes with energy, and not on its length. The second set of values has scattering in proportion to the density of states, which in doped crystals missed measurements by more, nearly always falling short, and sometimes had the wrong sign.", "The highest power factor is sought among the dopings of 10¹⁷ to 10²¹ per cm³ that give the coefficient the carriers' own sign, and leave the Fermi level within 0.5 eV of the gap.", "Doping only moves the Fermi level in the static crystal's bands, which is crude at 10²¹ per cm³. Phonon drag and polarons are left out, and whether the crystal can be so doped or so heated isn't calculated.", "The remaining notes are on the crystal's structure and ground state.", "The gap in r²SCAN is typically 20 to 30% too narrow, by our tests."], "caution": "Some of these results are doubtful; see the notes after them.", "structure": {"cell": {"a": 5.535, "b": 7.547, "c": 5.256}, "sites": [["Y", "4c", 0.0671, 0.25, 0.4821], ["Ga", "4a", 0, 0, 0], ["O", "4c", 0.4651, 0.25, 0.6057], ["O", "8d", 0.197, 0.5543, 0.6952]], "relaxed_in": "r²SCAN", "starting_structure": "a calculated one from the Materials Cloud three-dimensional crystals database, as copied in the data set Massive Atomic Diversity"}, "values": {"net_doping_per_cm3": [1e+18, 1e+19, 1e+20, 1e+21], "seebeck_coefficient_microvolt_per_K": {"300 K": [-398, -207, -66, null], "600 K": [-488, -293, -121, null], "900 K": [-542, -346, -163, null]}, "seebeck_coefficient_with_scattering_by_density_of_states_microvolt_per_K": {"300 K": [-348, -164, -41, null], "600 K": [-438, -245, -83, null], "900 K": [-490, -295, -118, null]}, "seebeck_coefficient_by_axis_microvolt_per_K": {"a": {"300 K": [-398, -208, -66, null], "600 K": [-489, -294, -122, null], "900 K": [-543, -346, -164, null]}, "b": {"300 K": [-397, -207, -65, null], "600 K": [-487, -292, -119, null], "900 K": [-541, -344, -162, null]}, "c": {"300 K": [-398, -208, -66, null], "600 K": [-489, -293, -121, null], "900 K": [-543, -346, -164, null]}}, "conductivity_over_relaxation_time_1e18_per_ohm_m_s": {"300 K": [0.058, 0.58, 5.5, null], "600 K": [0.056, 0.56, 5.4, null], "900 K": [0.054, 0.54, 5.2, null]}, "conductivity_over_relaxation_time_by_axis_1e18_per_ohm_m_s": {"a": {"300 K": [0.066, 0.66, 6.3, null], "600 K": [0.064, 0.64, 6.2, null], "900 K": [0.062, 0.62, 6.0, null]}, "b": {"300 K": [0.053, 0.52, 4.9, null], "600 K": [0.051, 0.5, 4.8, null], "900 K": [0.048, 0.48, 4.6, null]}, "c": {"300 K": [0.056, 0.56, 5.3, null], "600 K": [0.054, 0.54, 5.2, null], "900 K": [0.053, 0.52, 5.1, null]}}, "fermi_level_above_the_conduction_band_bottom_eV": {"300 K": [-0.05, 0.02, 0.16, null], "600 K": [-0.16, -0.04, 0.14, null], "900 K": [-0.29, -0.11, 0.12, null]}, "conductivity_mass_in_electron_masses": {"300 K": [0.48, 0.49, 0.51, null], "600 K": [0.5, 0.5, 0.52, null], "900 K": [0.52, 0.52, 0.54, null]}, "seebeck_mass_in_electron_masses": {"300 K": [0.47, 0.48, 0.49, null], "600 K": [0.48, 0.48, 0.49, null], "900 K": [0.49, 0.49, 0.5, null]}, "highest_power_factor_over_relaxation_time_1e10_W_per_m_K2_s": {"300 K": 2.9, "600 K": 7.9, "900 K": 14}, "doping_at_that_power_factor_per_cm3": {"300 K": 3e+19, "600 K": 8e+19, "900 K": 2e+20}, "seebeck_coefficient_at_that_power_factor_microvolt_per_K": {"300 K": -130, "600 K": -135, "900 K": -135}, "gap_of_these_bands_eV": 4.8}, "ground_state": {"method": "r²SCAN", "program": "dft", "energy_above_hull_meV_per_atom": 31, "magnetic_order": "none"}, "notes_on_the_results": {"notes": ["The bands have a gap of 4.80 eV, against a gap of 4.81 eV without spin–orbit coupling.", "Within 0.3 eV of their bottom, the conduction bands have minima at Γ (one valley).", "A null Seebeck coefficient at one doping is where the Fermi level would lie over 0.5 eV beyond the gap, which wasn't calculated."]}, "run_times": {"this_property": ["r²SCAN+SOC single point with band energies, 3 runs (20 atoms, 54 k-points): from 60 s (bands at 25 k-points) to 99 s (bands at 66 k-points) on 16 vCPUs (AMD EPYC), summing to 3.8 min.", "BoltzTraP2, band interpolation and Boltzmann transport (20 atoms, 18 bands, 112 irreducible k-points): 6 s on 4 vCPUs (AMD EPYC).", "BoltzTraP2, band interpolation and search for valleys (20 atoms, 18 bands, 112 irreducible k-points): 3 s on 4 vCPUs (AMD EPYC).", "Together these used 62 vCPU-minutes."]}}